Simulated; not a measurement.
{"formula": "Ti4In3", "space_group": "P6/mmm", "property": "optical response and colour of a metal", "method": {"name": "r²SCAN", "program": "dft", "known_error": "In our tests on 21 metals, its reflectance near 633 nm missed the measured one by 4 percentage points in the median, but by 19 to 28 in copper, TiN and AuAl₂, and in an earlier test by 38 in VN."}, "notes": ["The spectrum is that of independent particles, without local fields or spin–orbit coupling. The free electrons' damping isn't calculated, but taken as 0.1 eV. The transitions between bands are smeared by 0.1 eV, and their lifetimes, which would smooth peaks and dips, are left out.", "A reflectance is a flat surface's at normal incidence, and the colour is that of its mirror reflection in daylight. They and ε are means over polarisations. The film is free-standing and has that mean ε, and the sunlight is AM1.5G. The sphere is far smaller than the wavelength, and a value for a range is a mean over photon energy.", "These are the figures of the magnetic order that is given, and can change much with that order. The plasma energy and colour can be far off if the moments are false.", "The lowest plasmon is taken as the first energy at which ε₁ rises through zero with an ε₂ under 2, or under 5 if that zero is sharp. The strongest peak of energy loss can lie far higher. Over 8 eV ε₁ often grazes zero, so the plasmon can be many eV wide, and another zero could have counted. Its energy hasn't been tested against measurement."], "caution": "The crystal's structure or ground state is in some doubt; see the notes after the results.", "structure": {"cell": {"a": 5.529, "c": 5.047}, "sites": [["Ti", "2c", "1/3", "2/3", 0], ["Ti", "2e", 0, 0, 0.2273], ["In", "3g", 0.5, 0, 0.5]], "relaxed_in": "r²SCAN", "starting_structure": "a guess, made by putting other elements into a known structure and scaling its cell"}, "values": {"unscreened_plasma_energy_of_free_electrons_eV": 3.38, "least_unscreened_plasma_energy_over_polarisations_eV": 2.72, "polarisation_of_plasmon_and_onset": "along c", "lowest_plasmon_eV": 14.5, "interband_onset_eV": null, "reflectance_percent": {"450 nm": 44, "550 nm": 52, "633 nm": 52, "650 nm": 52}, "permittivity_at_633_nm": {"ε1": 0.17, "ε2": 19}, "interband_ε2": {"0.5 eV": 94, "0.75 eV": 56, "1 eV": 33, "1.25 eV": 25, "1.5 eV": 22, "2 eV": 18, "3 eV": 10, "5 eV": 16}, "colour_CIELAB": {"L*": 78, "a*": -4, "b*": 8, "C*": 9}, "sunlight_absorbed_by_an_opaque_piece_percent": 43, "daylight_through_a_10_nm_film_percent": 25, "width_of_hyperbolic_range_eV": 0.0, "absorption_of_a_small_sphere_in_water_um2_per_um3": {"400 to 700 nm": 18, "700 to 1350 nm": 6.0}, "mean_interband_ε2_from_800_to_2500_nm": 42}, "ground_state": {"method": "r²SCAN", "program": "dft", "energy_above_hull_meV_per_atom": 170, "magnetic_order": "antiferromagnetic", "kind_of_order_is_decided_in_this_method": false}, "notes_on_the_results": {"notes": ["The free electrons' plasma energy is 3.38 eV (2.7 across c and 4.4 along c). The plasmon is given for light polarised along c, where the crystal conducts best. That polarisation's ε₁ first rises through zero at 1.08 eV, but with an ε₂ of 31 that is too damped to count as a plasmon. The lowest zero that is sharp, or has little loss, is the plasmon at 14.50 eV.", "Up to 8 eV, the mean ε₂ of the transitions between bands has local peaks of 94 at 0.5 eV and 16 at 5.0 eV. For light polarised along c, the ε₂ of the transitions between bands is already over 1 at 0.3 eV, the lowest energy that is looked at, so no onset is given. A clear window, in which it stays under 1 just above the plasmon, is looked for only where the plasmon lies under 5 eV.", "At 633 nm, by axis, ε is 1.4 + 17i across c and −2.4 + 22i along c. Depending on the polarisation, it reflects 50% across c and 57% along c, a contrast of 8 points by the unrounded values.", "The absorption of a small sphere of it in water has no strong, clear peak between 0.5 and 5 eV. The sphere's plasmon needs ε₁ near −3.5 and a small ε₂.", "From 4.10 eV to 5.05 eV, ε₁ is negative for one polarisation and positive for another, and that is the widest of several such stretches. But to count as hyperbolic it has to be larger in size than ε₂ in both, and no such range is 0.05 eV wide. Within that stretch it comes nearest at 4.90 eV, where ε is 4.5 + 17i across c and −3.2 + 12i along c.", "The remaining notes are on the crystal's structure and ground state.", "The magnetic order is undecided, since the lowest states are too close to rank with confidence. Only some starts reach its moments, and DFT often gives such a metal moments that the real one lacks, so this one's may not be real."]}, "run_times": {"this_property": ["r²SCAN single point with independent-particle optics (7 atoms, 810 k-points, 105 bands, k·p interpolation between the k-points, spin-polarised): 3.1 min on 4 vCPUs (AMD EPYC)."]}}